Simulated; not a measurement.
{"formula": "Y3CoRu2", "space_group": "P4/mmm", "property": "plasma frequency and Fermi velocity", "method": {"name": "r²SCAN", "program": "The DFT code and BoltzTraP2 26.3.1", "known_error": "In our tests on 28 metals, its plasma frequencies missed the measured ones by 13% in the median and were mostly too high, most of all in the magnets Fe and FeSn, at 1.7 and 2.6 times the measured."}, "notes": ["BoltzTraP2 interpolated the bands from 3900 irreducible k-points. The sums over the Fermi surface are at 300 K, without spin–orbit coupling. The plasma frequency is Drude's, unscreened. All electrons are taken to have one mean free path λ, which isn't calculated. Correlations that make electrons heavier are left out.", "These are the figures of the magnetic order that is given, and can change much with that order.", "The remaining notes are on the crystal's structure and ground state.", "r²SCAN puts the magnetic metals Cr, Fe and Co too low in energy beside many of their compounds, so one that has been made can seem unstable, most of all where that element is among its competing phases.", "r²SCAN can give a metal moments that are too large, or that the real one lacks, and can choose the wrong order."], "structure": {"cell": {"a": 3.396, "c": 10.154}, "sites": [["Y", "1a", 0, 0, 0], ["Y", "2g", 0, 0, 0.3332], ["Co", "1d", 0.5, 0.5, 0.5], ["Ru", "2h", 0.5, 0.5, 0.1693]], "relaxed_in": "r²SCAN", "starting_structure": "a calculated one from the Alexandria database"}, "values": {"plasma_frequency_eV": 4.15, "rms_fermi_velocity_1e5_m_per_s": 5.17, "resistivity_times_mean_free_path_1e-16_ohm_m2": 16.2, "lowest_plasma_frequency_eV": 1.81, "highest_plasma_frequency_eV": 4.92, "resistivity_times_mean_free_path_along_best_axis_1e-16_ohm_m2": 12.0, "resistivity_times_mean_free_path_along_worst_axis_1e-16_ohm_m2": 53.5}, "ground_state": {"method": "r²SCAN", "program": "dft", "energy_above_hull_meV_per_atom": 47, "magnetic_order": "antiferromagnetic"}, "notes_on_the_results": {"notes": ["The plasma frequency is 4.92 eV in the ab plane and 1.81 along c, with a root mean square of 4.15. On their own k-mesh, these sums have 0.48 states per eV and atom at the Fermi level.", "The resistivity times λ is 12.0 × 10⁻¹⁶ Ω m² in the ab plane and 53.5 along c, with a harmonic mean of 16.2."]}, "run_times": {"this_property": ["r²SCAN single point with band energies, 20 runs (12 atoms, 400 k-points, spin-polarised): from 25 s (bands at 56 k-points) to 73 s (bands at 557 k-points) on 16 vCPUs, summing to 19 min.", "BoltzTraP2, band interpolation and Boltzmann transport, 5 runs (12 atoms, 18 bands): from 10 s (240 irreducible k-points) to 26 s (1,530 irreducible k-points) on 4 vCPUs (AMD EPYC), summing to 72 s.", "BoltzTraP2, band interpolation and Boltzmann transport (12 atoms, 18 bands, 3,900 irreducible k-points): 2.2 min on 32 vCPUs (AMD EPYC).", "Together these used 6.2 vCPU-hours."]}}